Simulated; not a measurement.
{"series": "A molecule parts over two of the surface's atoms (the etchant: HF; the surface: GaN(0001), with OH on three in four of the top Ga atoms and H₂O on the rest; the atoms to which its halves are drawn: Ga and OH)", "what_changes": "the proton's relay", "about": "These values are gathered from the members' own records, and the series may have further members that aren't given here. A pair of members is compared in the methods that have both. The methods disagree on it if two put it in opposite orders, each by more than any stated margin, and it's otherwise too close to tell if one is within that margin. Signs are counted likewise. A percentage is null where the mean size is within the margin. Agreement between methods doesn't show that they're right.", "quantities": [{"quantity": "the adsorption energy, in eV", "methods_and_checks": ["Plane-wave PAW DFT on slabs in the DFT code, with no zero-point terms. A learned potential proposed the structures, r²SCAN+rVV10 converged them, and any other method is a single point on those. This sort of step hasn't been checked against measurements. Where 17 saddles from the same search were set against experiments, mostly for small molecules on silicon and metals, r²SCAN+rVV10's energy from the gas was off by 0.38 eV on average (70% of their mean size), and too low in 16. RPBE has no dispersion term, so can put a state that dispersion binds, as it does a large adsorbed molecule, far too high. The methods' agreement is therefore also counted without it."], "members": [{"member": "HF", "note": "Its own record lists a doubt. Its path starts with one bond already parted, for which no saddle was located.", "RPBE": -0.67, "ωB97M-V": -1.3}, {"member": "H₂O", "note": "Its own record lists a doubt.", "HSE06-D3(BJ)": -1.35, "rev-vdW-DF2": -1.31, "RPBE": -0.61, "ωB97M-V": -1.22}, {"member": "NH₃", "note": "Its own record lists a doubt. Its path starts with one bond already parted, for which no saddle was located.", "HSE06-D3(BJ)": -1.32, "rev-vdW-DF2": -1.32, "RPBE": -0.63, "ωB97M-V": -1.16}, {"member": "none", "note": "Its own record lists a doubt. Its path starts with one bond already parted, for which no saddle was located.", "r²SCAN+rVV10": -0.92, "HSE06-D3(BJ)": -0.85, "rev-vdW-DF2": -0.84, "RPBE": -0.41, "ωB97M-V": -0.73}]}, {"quantity": "the reaction energy, in eV", "methods_and_checks": ["Plane-wave PAW DFT on slabs in the DFT code, with no zero-point terms. A learned potential proposed the structures, r²SCAN+rVV10 converged them, and any other method is a single point on those. This sort of step hasn't been checked against measurements. Where 17 saddles from the same search were set against experiments, mostly for small molecules on silicon and metals, r²SCAN+rVV10's energy from the gas was off by 0.38 eV on average (70% of their mean size), and too low in 16. RPBE has no dispersion term, so can put a state that dispersion binds, as it does a large adsorbed molecule, far too high. The methods' agreement is therefore also counted without it. A relay comes back unchanged, so it can't change this energy. Any differences here only show which forms of the surface and the product each case's search found."], "members": [{"member": "HF", "note": "Its own record lists a doubt. It's to the lowest product found. The path's own is -0.29 eV in r²SCAN+rVV10.", "r²SCAN+rVV10": -0.35, "HSE06-D3(BJ)": -0.32, "rev-vdW-DF2": -0.33, "RPBE": -0.47, "ωB97M-V": -0.31}, {"member": "H₂O", "note": "Its own record lists a doubt. It's to the lowest product found. The path's own is -0.26 eV in r²SCAN+rVV10.", "r²SCAN+rVV10": -0.35, "HSE06-D3(BJ)": -0.32, "rev-vdW-DF2": -0.33, "RPBE": -0.47, "ωB97M-V": -0.31}, {"member": "NH₃", "note": "Its own record lists a doubt. It's to the lowest product found. The path's own is -0.29 eV in r²SCAN+rVV10.", "r²SCAN+rVV10": -0.35, "HSE06-D3(BJ)": -0.32, "rev-vdW-DF2": -0.33, "RPBE": -0.47, "ωB97M-V": -0.31}, {"member": "none", "note": "Its own record lists a doubt. It's to the lowest product found. The path's own is -0.29 eV in r²SCAN+rVV10.", "r²SCAN+rVV10": -0.35, "HSE06-D3(BJ)": -0.32, "rev-vdW-DF2": -0.33, "RPBE": -0.47, "ωB97M-V": -0.31}], "agreement": {"margin": 0.03, "all methods but RPBE": {"on_each_member's_sign": {"agree": 4, "disagree": 0}, "on_each_pair's_order": {"agree": 0, "disagree": 0, "too_close_to_tell": 6}}, "all methods": {"on_each_member's_sign": {"agree": 4, "disagree": 0}, "on_each_pair's_order": {"agree": 0, "disagree": 0, "too_close_to_tell": 6}}, "HSE06-D3(BJ) against r²SCAN+rVV10": {"on_each_member's_sign": {"agree": 4, "disagree": 0}, "on_each_pair's_order": {"agree": 0, "disagree": 0, "too_close_to_tell": 6}, "mean_difference": 0.03, "mean_absolute_difference_as_percent_of_the_mean_size": 8.6, "mean_absolute_difference_in_changes_between_members_as_percent_of_their_mean_size": null}, "rev-vdW-DF2 against r²SCAN+rVV10": {"on_each_member's_sign": {"agree": 4, "disagree": 0}, "on_each_pair's_order": {"agree": 0, "disagree": 0, "too_close_to_tell": 6}, "mean_difference": 0.02, "mean_absolute_difference_as_percent_of_the_mean_size": 5.7, "mean_absolute_difference_in_changes_between_members_as_percent_of_their_mean_size": null}, "ωB97M-V against r²SCAN+rVV10": {"on_each_member's_sign": {"agree": 4, "disagree": 0}, "on_each_pair's_order": {"agree": 0, "disagree": 0, "too_close_to_tell": 6}, "mean_difference": 0.04, "mean_absolute_difference_as_percent_of_the_mean_size": 11.4, "mean_absolute_difference_in_changes_between_members_as_percent_of_their_mean_size": null}, "RPBE against r²SCAN+rVV10": {"on_each_member's_sign": {"agree": 4, "disagree": 0}, "on_each_pair's_order": {"agree": 0, "disagree": 0, "too_close_to_tell": 6}, "mean_difference": -0.12, "mean_absolute_difference_as_percent_of_the_mean_size": 34.3, "mean_absolute_difference_in_changes_between_members_as_percent_of_their_mean_size": null}}}]}